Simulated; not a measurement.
{"formula": "Pd2P2O7", "space_group": "C2/c", "property": "Seebeck coefficient against doping and temperature", "of": {"carriers": "holes"}, "method": {"name": "Boltzmann equation at a constant relaxation time, on r²SCAN's bands with spin–orbit coupling", "program": "The DFT code and BoltzTraP2 26.3.1"}, "notes": ["BoltzTraP2 interpolated the bands from 206 k-points that symmetry leaves distinct, and misses further points near the edges by about 2 meV.", "Each mass is that of one parabolic band with as many holes and the same conductivity or Seebeck coefficient. Those are of the holes alone, and count the undoped crystal's own among them.", "The values without an axis are for grains of all orientations side by side. In so low a symmetry the axes are the conductivity's principal ones, which are found anew at each doping and temperature.", "While one sign of carrier conducts, the coefficient depends on how the relaxation time changes with energy, and not on its length. The second set of values has scattering in proportion to the density of states, which in doped crystals missed measurements by more, nearly always falling short, and sometimes had the wrong sign.", "Doping only moves the Fermi level in the static crystal's bands, which is crude at 10²¹ per cm³. Phonon drag and polarons are left out, and whether the crystal can be so doped or so heated isn't calculated.", "The remaining notes are on the crystal's structure and ground state.", "In our tests on compounds of Rh, Ir, Pd, Pt or Au with oxygen or a halogen, the gap in r²SCAN was typically 30 to 50% narrower than HSE06's, which may itself be too wide."], "caution": "Some of these results are doubtful; see the notes after them.", "values": {"net_doping_per_cm3": [1e+18, 1e+19, 1e+20, 1e+21], "seebeck_coefficient_microvolt_per_K": {"300 K": [794, 595, 397, 197], "600 K": [818, 628, 429, 228], "900 K": [-527, 380, 445, 248]}, "seebeck_coefficient_with_scattering_by_density_of_states_microvolt_per_K": {"300 K": [788, 590, 392, 196], "600 K": [769, 636, 438, 239], "900 K": [-652, -112, 445, 262]}, "seebeck_coefficient_by_axis_microvolt_per_K": {"best conducting": {"300 K": [795, 597, 398, 196], "600 K": [816, 622, 424, 222], "900 K": [-618, 470, 441, 242]}, "second": {"300 K": [768, 569, 370, 168], "600 K": [789, 607, 409, 265], "900 K": [-562, 213, 463, 265]}, "third": {"300 K": [837, 638, 440, 246], "600 K": [852, 666, 467, 208], "900 K": [-222, 349, 436, 244]}}, "conductivity_over_relaxation_time_1e18_per_ohm_m_s": {"300 K": [0.0017, 0.017, 0.17, 1.6], "600 K": [0.0012, 0.012, 0.12, 1.1], "900 K": [0.011, 0.011, 0.088, 0.84]}, "conductivity_over_relaxation_time_by_axis_1e18_per_ohm_m_s": {"best conducting": {"300 K": [0.0031, 0.031, 0.31, 2.9], "600 K": [0.0021, 0.02, 0.2, 1.9], "900 K": [0.018, 0.017, 0.15, 1.4]}, "second": {"300 K": [0.0014, 0.014, 0.14, 1.2], "600 K": [0.00077, 0.0076, 0.075, 0.69], "900 K": [0.0091, 0.0078, 0.061, 0.59]}, "third": {"300 K": [0.00072, 0.0072, 0.071, 0.71], "600 K": [0.0007, 0.007, 0.07, 0.69], "900 K": [0.0065, 0.0077, 0.054, 0.5]}}, "undoped_seebeck_coefficient_microvolt_per_K": {"600 K": -873, "900 K": -609}, "undoped_seebeck_coefficient_with_scattering_by_density_of_states_microvolt_per_K": {"600 K": -950, "900 K": -648}, "undoped_seebeck_coefficient_by_axis_microvolt_per_K": {"best conducting": {"600 K": -947, "900 K": -666}, "second": {"600 K": -921, "900 K": -629}, "third": {"600 K": -590, "900 K": -392}}, "undoped_conductivity_over_relaxation_time_1e18_per_ohm_m_s": {"600 K": 0.00027, "900 K": 0.015}, "undoped_conductivity_over_relaxation_time_by_axis_1e18_per_ohm_m_s": {"best conducting": {"600 K": 0.00044, "900 K": 0.025}, "second": {"600 K": 0.00022, "900 K": 0.012}, "third": {"600 K": 0.00015, "900 K": 0.0076}}, "undoped_carriers_of_each_sign_per_cm3": {"600 K": 1.9e+16, "900 K": 1.4e+18}, "fermi_level_below_the_valence_band_top_eV": {"300 K": [-0.2, -0.14, -0.08, -0.01], "600 K": [-0.43, -0.31, -0.19, -0.06], "900 K": [-0.62, -0.49, -0.31, -0.13]}, "conductivity_mass_in_electron_masses": {"300 K": [16, 16, 16, 18], "600 K": [24, 24, 24, 26], "900 K": [32, 32, 32, 34]}, "seebeck_mass_in_electron_masses": {"300 K": [10, 10, 10, 9.3], "600 K": [6.6, 6.6, 6.5, 6.1], "900 K": [5.1, 5.1, 5.1, 4.8]}, "highest_power_factor_over_relaxation_time_1e10_W_per_m_K2_s": {"300 K": 6.2, "600 K": 5.7, "900 K": 5.2}, "doping_at_that_power_factor_per_cm3": {"300 K": 1e+21, "600 K": 1e+21, "900 K": 1e+21}, "seebeck_coefficient_at_that_power_factor_microvolt_per_K": {"300 K": 197, "600 K": 228, "900 K": 248}, "gap_of_these_bands_eV": 1.14}, "structure": {"cell": {"a": 13.193, "b": 5.321, "c": 8.016, "beta": 97.72}, "sites": [["Pd", "4a", 0, 0, 0], ["Pd", "4c", 0.25, 0.25, 0], ["P", "8f", 0.1094, 0.3758, 0.2686], ["O", "4e", 0, 0.5136, 0.25], ["O", "8f", 0.1116, 0.2509, 0.0917], ["O", "8f", 0.1129, 0.1894, 0.4113], ["O", "8f", 0.1902, 0.424, 0.788]], "relaxed_in": "r²SCAN", "starting_structure": "a calculated one from the Materials Project"}, "ground_state": {"method": "r²SCAN", "program": "dft", "energy_above_hull_meV_per_atom": 0, "magnetic_order": "none"}, "notes_on_the_results": {"notes": ["The undoped crystal's own electrons and holes change the coefficient by 10 μV/K or more up to 10¹⁹ per cm³ at 900 K, and the second set's often at heavier doping and lower temperature too. Those values, of which some even have their sign reversed, hang on the gap, and on giving electrons and holes the same relaxation time. r²SCAN usually makes a gap too narrow. HSE06 gives these bands a gap of 2.85 eV.", "The holes are so heavy that they may hop rather than move in bands, which the calculation assumes.", "The bands have a gap of 1.14 eV, against a gap of 1.17 eV without spin–orbit coupling.", "Within 0.3 eV of their top, the valence bands have maxima at the zone-boundary point k = (1, 0, 0) (one valley), at the zone-boundary point k = (0.5, 0.5, −0.5) (one valley, 0.07 eV lower) and at a point near k = (0, 0.19, 0) (2 valleys, 0.23 eV lower). Here k is in the reciprocal axes of the conventional cell. Valleys with a barrier of under 15 meV between them count as one.", "The undoped values hang on the gap, and the coefficient above all on the assumption that electrons and holes have the same relaxation time. At 600 K they hold only for a perfect crystal, since a real one's defects can outnumber so few carriers. At 600 K the coefficient can be tens of μV/K off, since the sums count no state over 18 kT from the Fermi level. At 300 K the gap is too wide for the sums to give them.", "The highest power factor is sought among the dopings of 10¹⁷ to 10²¹ per cm³ that give the coefficient the carriers' own sign, and leave the Fermi level within 0.5 eV of the gap. At 300, 600 and 900 K it is still rising at one of those limits.", "The remaining notes are on the crystal's structure and ground state.", "Learned potentials relaxed some other structures of this formula and put them higher, and DFT didn't calculate them, so one may still be lower."], "on_the_method": {"known_error": "In our only tests with gaps over 1 eV in r²SCAN, on three oxides and TiCoSb, whose gaps reach 2.2 eV, it fell short of all 14 measured coefficients, typically by a third."}}, "run_times": {"this_property": ["r²SCAN+SOC single point with band energies, 3 runs (22 atoms, 36 k-points): from 19 s (bands at 12 k-points) to 91 s (bands at 184 k-points) on 16 vCPUs (AMD EPYC), summing to 2.5 min.", "BoltzTraP2, band interpolation and Boltzmann transport (22 atoms, 18 bands, 206 irreducible k-points): 5 s on 4 vCPUs (AMD EPYC).", "BoltzTraP2, band interpolation and search for valleys (22 atoms, 18 bands, 206 irreducible k-points): 3 s on 4 vCPUs (AMD EPYC).", "Together these used 40 vCPU-minutes."]}}